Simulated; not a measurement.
{"formula": "Mg3Zr2NbN6", "space_group": "C2/m", "property": "orbital make-up of the electronic states", "method": {"name": "r²SCAN, with Löwdin's projections of the states", "program": "our DFT code", "known_error": "In our tests on 61 crystals, our DFT code and VASP agreed within 0.05 eV on a centre and 1 point on a share nine times in ten, but another choice of orbitals often changes a share by 10 to 60% of itself, and typically moves a centre by 0.1 eV, or by 0.3 for an early metal's d and 0.7 for a metal's p."}, "notes": ["Our DFT code projects the states on free atoms' orbitals, made orthogonal by Löwdin's method, and our own script averages over energy, so counts and shares are approximate.", "A shell's centre is the mean energy of the middle 80% of its filled states, over all its element's atoms, and its marks are the means around their 10% and 90% points. Its count includes its share of the bonds, so a formally empty shell has one too.", "What a shell has below the lowest energy that is counted, as in the 2s bands of N, O and F, is left out, so its count can be short.", "Energies are from the Fermi level, and states are counted down to −12 eV. A shell may have gaps between its marks, so its centre is a mean and needn't be a level. Weight in a distant band can pull a mark far out, and the centre too.", "Densities of states are of both spins, and are converged to about 5%, except beside narrow peaks and in dips. Those at the Fermi level are averaged over about 0.1 eV, so beside a steep edge they take in its tail.", "The rest of the states lies in shells that aren't named, such as most elements' outer s, or in no orbital, as between the atoms. Most metals' empty p shells aren't projected on, so their neighbours' counts and shares take in part of that weight."], "values": {"filled_shells": {"Zr 4d": {"electrons_per_atom": 2.2, "centre_eV": -4.88, "lower_mark_eV": -6.7, "upper_mark_eV": -2.6}, "Nb 4d": {"electrons_per_atom": 3.1, "centre_eV": -4.86, "lower_mark_eV": -6.8, "upper_mark_eV": -0.9}, "N 2p": {"electrons_per_atom": 4.4, "centre_eV": -4.34, "lower_mark_eV": -6.4, "upper_mark_eV": -2.6}}, "states_at_the_fermi_level_per_eV_per_atom": 0.17, "mean_states_per_eV_per_atom_in_ranges_from_the_fermi_level": {"−1.5 to 0 eV": 0.056, "−0.3 to 0 eV": 0.15, "0 to 0.3 eV": 0.21, "0 to 1.5 eV": 0.3}, "shares_at_the_fermi_level_percent": {"Nb 4d": 45, "N 2p": 26, "Zr 4d": 22, "the rest": 7}, "states_at_the_fermi_level_per_eV_per_atom_of_its_element": {"Zr 4d": 0.22, "Nb 4d": 0.92, "N 2p": 0.09}}, "structure": {"cell": {"a": 13.726, "b": 3.157, "c": 6.302, "beta": 102.81}, "sites": [["Mg", "2a", 0, 0, 0], ["Mg", "4i", 0.3347, 0, 0.6683], ["Zr", "4i", 0.3344, 0, 0.1682], ["Nb", "2c", 0, 0, 0.5], ["N", "4i", 0.1609, 0, 0.5813], ["N", "4i", 0.1677, 0, 0.0783], ["N", "4i", 0.4996, 0, 0.2608]], "relaxed_in": "r²SCAN", "starting_structure": "a calculated one from the Alexandria database"}, "ground_state": {"method": "r²SCAN", "program": "our DFT code", "energy_above_hull_meV_per_atom": 52, "magnetic_order": "none"}, "notes_on_the_results": {"notes": ["Within 1.5 eV of the Fermi level the density of states, per eV and atom and averaged over about 0.1 eV, is highest (0.37) at +0.75 eV. Unaveraged, it is under 0.002, as in a gap or a very light band, from about −1.88 to −0.98 eV.", "The remaining notes are on the crystal's structure and ground state.", "The ground state's Fermi level lies about 1.0 eV above a gap of about 0.8 eV, with 1 electron between them for every 12 atoms."]}, "run_times": {"this_property": ["Our DFT code, r²SCAN single point with density of states (12 atoms, 864 k-points, 4,851-point k-mesh for the density of states): 61 s on 16 vCPUs (AMD EPYC)."]}}